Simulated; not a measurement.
{"formula": "Rb2Zn3GeP4", "space_group": "C222", "property": "refractive index and optical absorption", "method": {"name": "r²SCAN by independent particles, moved to HSE06's gap, without excitons, local fields, phonons or spin–orbit coupling", "program": "dft", "known_error": "In our tests on 54 crystals with direct gaps over 1.2 eV, it missed the refractive index measured below the gap by 3% on average, while Abbe numbers were about a quarter too high, and absorption near the edge was often only half the measured."}, "caution": "Some of these results are doubtful; see the notes after them.", "values": {"refractive_index_at_long_wavelengths": 2.79, "electronic_permittivity": 7.76, "refractive_index_at_589_nm": 3.04, "refractive_index_at_589_nm_by_polarisation": {"along a": 3.2, "along b": 2.71, "along c": 3.2}, "birefringence_at_long_wavelengths": 0.314, "birefringence_at_589_nm": 0.496, "abbe_number": null, "onset_of_direct_absorption_at_1_per_μm_eV": 1.56, "onset_above_band_gap_eV": 0.75, "onset_of_direct_absorption_at_10_per_μm_eV": 2.98, "direct_absorption_at_589_nm_per_μm": 3.2, "efficiency_of_an_ideal_solar_cell_0.5_μm_thick_by_direct_absorption_percent": 16.2}, "structure": {"cell": {"a": 5.648, "b": 14.449, "c": 5.642}, "sites": [["Rb", "4k", 0.25, 0.25, 0.2477], ["Zn", "2a", 0, 0, 0], ["Zn", "2b", 0, 0.5, 0], ["Zn", "2c", 0.5, 0, 0.5], ["Ge", "2d", 0, 0, 0.5], ["P", "8l", 0.2396, 0.0985, 0.7395]], "relaxed_in": "r²SCAN", "starting_structure": "a calculated one, made by putting other elements into a structure from the Materials Project or the Crystallography Open Database and relaxing it with the learned potential PET-OMat"}, "ground_state": {"method": "r²SCAN", "program": "dft", "energy_above_hull_meV_per_atom": 40, "magnetic_order": "none"}, "notes_on_the_results": {"notes": ["Every transition is moved up by 0.50 eV, which makes the least direct gap 0.81 eV, as in HSE06. That is also its band gap.", "The transition across r²SCAN's least direct gap, at Γ, is weak: its Kane energy 2|p|²/m is 0.11 eV, as a mean over polarisations (0.15 along a, 0.00 along b and 0.18 along c). That is summed over the 2 transitions within about 0.03 eV of the lowest. The first transition at that point whose mean Kane energy is 1 eV or more lies 2.11 eV higher.", "Direct absorption that is under 1 per μm, but can still matter in a thick piece, begins at the least direct gap of 0.81 eV.", "Some polarisation reaches 1 per μm at 1.25 eV, and at 1.58 eV all of them do, a spread of 0.33 eV. By axis, it is first reached at 1.57 eV along a, 1.25 eV along b and 1.58 eV along c.", "Up to 8 eV, the mean ε₂, smoothed by 0.1 eV, has a peak of 15 at 5.7 eV.", "Light of 589 nm lies above the direct gap, so the index there is the real part of a complex one, which we haven't tested and which can change fast with the wavelength. The mean index rises by 0.1465 from 656 to 486 nm, for an Abbe number of 14.0, which doesn't count, since the crystal absorbs at or near those wavelengths.", "Sunlight (AM1.5G) offers 53.9 mA/cm² above the band gap of 0.81 eV, of which a film 500 nm thick on a mirror, with no reflection at its front, absorbs 34.2. With only the radiative loss of a perfect absorber with that gap, a film's efficiency would be 16.2%. That is as uncertain as the absorption near the edge.", "The shift exceeds the gap that it corrects, so the strength of the absorption near the edge is uncertain.", "The onsets share the error of HSE06's gap. In our tests on 27 semiconductors to which it gave under 1 eV, HSE06 missed the measured gap by 0.2 eV on average.", "The remaining notes are on the crystal's structure and ground state.", "In r²SCAN, a gap as narrow as this crystal's is often half the real one, or less."]}, "run_times": {"this_property": ["HSE06 single point with band energies (10 atoms, 90 k-points, bands at 3 k-points): 29 s on 16 vCPUs (Intel Xeon).", "r²SCAN single point with independent-particle optics (10 atoms, 160 k-points, 80-point k-mesh for the optics, 88 bands, k·p interpolation between the k-points): 87 s on 4 vCPUs (Intel Xeon).", "r²SCAN single point with independent-particle optics (10 atoms, 160 k-points, 1 k-point for the optics, 13 empty bands): 52 s on 4 vCPUs (Intel Xeon).", "Together these used 17 vCPU-minutes."]}}